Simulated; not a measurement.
{"material": "amorphous InTaO₄ on Si", "family": "amorphous insulators on silicon, germanium and other cubic channels", "design": {"channel": "Si", "host": "In", "guest": "Ta", "share": 0.5, "nitrogen": 0}, "what": "one periodic stack of amorphous InTaO₄ and Si(001), with two interfaces", "formula": "In19Ta19O92Si88", "method": "A stack is periodic, with two abrupt interfaces on Si(001), and has no native oxide, interlayer, hydrogen or fixed charge. The insulator has just enough extra anions to take the electrons of the faces' cut bonds. The insulator was melted and quenched between the faces by the learned potential PET-MAD, with every mass set to 25 u, under restraints that keep the channel whole, its back bonds free of anions, the anions apart and the film unpolarised. Then r²SCAN relaxed it for up to about eight steps at one k-point, with the channel's inner planes held, and lined up the two sides by the potentials at their atoms. The insulator's edges are medians over 6 cells of the glass alone, which PET-MAD quenched and r²SCAN relaxed. They are from PBE0 with 1/ε∞ of exact exchange, in one snapshot of PET-MAD's zero-point and 300 K vibrations. The channel's edges are HSE06's at r²SCAN's lattice, with the valence edge raised as spin–orbit coupling raises r²SCAN's. The code is our DFT code, but for the channel's lattice and spin–orbit shift and the glass's ε∞, which are VASP's.", "check_against_measurements": {"summary": "This method failed its check, against internal photoemission from one group on 12 channels and photoemission from seven groups on silicon. Between channels, a change in the insulator's conduction edge over the channel's valence edge was 0.68 eV off (root mean square), where 0.5 was allowed and predicting no change gives 0.70. A change of insulator was 0.69 eV off for electrons, against 0.64, and 0.87 for holes, against 0.92. Without silica, both were about twice as far off as predicting no change. Against internal photoemission, the conduction edges of insulators other than silica lay 0.5 eV too low on silicon, on average, and 0.5 eV too high on germanium. Barriers for holes were 0.7 eV too high on average, and Al₂O₃'s and HfO₂'s on silicon 0.9 to 2.3 eV too high. Nine of the alloy channels weren't compared, SiGe among them. The channel's gap, which the barrier for electrons subtracts, is unchecked, as are the density, the permittivity and the bonds.", "properties": {}}, "caveats": ["The potential feels no long-range field, and it sets where the ions near the interface end up, and so the interface's dipole. Melting eight pairs again in r²SCAN moved their mean barriers by up to 0.7 eV, and the standard errors leave that out.", "A stack has a gap if r²SCAN gives it over 0.3 eV at its one k-point. The others are averaged in, and the mean is unsound if they are the majority.", "By our own rule, a cell is partly crystallised if its cations' strongest Bragg peak is over half a perfect crystal's. Glassy ones have 0.15 to 0.4 of it, and some lie between.", "The hybrid's gaps of these glasses can miss those of real films by about 2 eV either way. Silica's is 9.9 eV against a measured 8.9 (Afanas'ev and Stesmans, 2000)."], "against_photoemission": "This very pair wasn't compared. In the check's Ta₂O₅ on Si, the barrier for holes is 0.53 eV above one group's measured value. This design may miss by another amount.", "this_stack": {"electron_barrier_ev": -0.231, "hole_barrier_ev": 3.835, "r2scan_gap_at_one_k_point_ev": 0.311}, "mean_of_all_stacks": {"electron_barrier_ev": 0.303, "hole_barrier_ev": 3.295, "percent_with_a_gap": 60.0}, "partly_crystallised": false, "strongest_bragg_peak_of_the_cations": 0.194, "mean_atom_of_the_channel_faces": {"bonds_to_insulator_anions": 2.25, "bonds_to_insulator_cations": 0.0, "bonds_along_the_face": 0.0, "share_with_under_four_bonds": 0.0}, "largest_force_left_ev_angstrom": 0.515, "quench_ps": 13.8, "structure_from_learned_potential": {"lattice_angstrom": [[10.88, 0.0, 0.0], [0.0, 10.88, 0.0], [0.0, 0.0, 31.448]], "sites_fractional": [["Si", 0.0251, 0.0098, 0.454], ["Si", 0.199, 0.2635, 0.444], ["Si", 0.968, 0.4761, 0.4306], ["Si", 0.272, 0.764, 0.4336], ["Si", 0.4817, 0.9715, 0.4374], ["Si", 0.7672, 0.2667, 0.4293], ["Si", 0.5306, 0.5146, 0.4296], ["Si", 0.7392, 0.7218, 0.4226], ["Si", 0.1155, 0.3734, 0.3882], ["Si", 0.3885, 0.1198, 0.393], ["Si", 0.1213, 0.881, 0.3966], ["Si", 0.3801, 0.6241, 0.3902], ["Si", 0.6336, 0.3778, 0.3848], ["Si", 0.8842, 0.1178, 0.3922], ["Si", 0.6243, 0.8752, 0.3906], ["Si", 0.8779, 0.6151, 0.3831], ["Si", 0.9951, 0.244, 0.3456], ["Si", 0.246, 0.0027, 0.3496], ["Si", 0.0045, 0.7557, 0.3477], ["Si", 0.251, 0.4992, 0.3476], ["Si", 0.5013, 0.2498, 0.3463], ["Si", 0.7522, 0.0024, 0.3479], ["Si", 0.4998, 0.7516, 0.346], ["Si", 0.7509, 0.4992, 0.3413], ["Si", 0.125, 0.125, 0.3027], ["Si", 0.375, 0.375, 0.3027], ["Si", 0.125, 0.625, 0.3027], ["Si", 0.375, 0.875, 0.3027], ["Si", 0.625, 0.125, 0.3027], ["Si", 0.875, 0.375, 0.3027], ["Si", 0.625, 0.625, 0.3027], ["Si", 0.875, 0.875, 0.3027], ["Si", 0.0, 0.0, 0.2595], ["Si", 0.25, 0.25, 0.2595], ["Si", 0.0, 0.5, 0.2595], ["Si", 0.25, 0.75, 0.2595], ["Si", 0.5, 0.0, 0.2595], ["Si", 0.75, 0.25, 0.2595], ["Si", 0.5, 0.5, 0.2595], ["Si", 0.75, 0.75, 0.2595], ["Si", 0.125, 0.375, 0.2162], ["Si", 0.375, 0.125, 0.2162], ["Si", 0.125, 0.875, 0.2162], ["Si", 0.375, 0.625, 0.2162], ["Si", 0.625, 0.375, 0.2162], ["Si", 0.875, 0.125, 0.2162], ["Si", 0.625, 0.875, 0.2162], ["Si", 0.875, 0.625, 0.2162], ["Si", 0.0, 0.25, 0.173], ["Si", 0.25, 0.0, 0.173], ["Si", 0.0, 0.75, 0.173], ["Si", 0.25, 0.5, 0.173], ["Si", 0.5, 0.25, 0.173], ["Si", 0.75, 0.0, 0.173], ["Si", 0.5, 0.75, 0.173], ["Si", 0.75, 0.5, 0.173], ["Si", 0.125, 0.125, 0.1297], ["Si", 0.375, 0.375, 0.1297], ["Si", 0.125, 0.625, 0.1297], ["Si", 0.375, 0.875, 0.1297], ["Si", 0.625, 0.125, 0.1297], ["Si", 0.875, 0.375, 0.1297], ["Si", 0.625, 0.625, 0.1297], ["Si", 0.875, 0.875, 0.1297], ["Si", 0.0004, 0.9976, 0.0895], ["Si", 0.2476, 0.2537, 0.0863], ["Si", 0.9986, 0.503, 0.0847], ["Si", 0.2528, 0.7494, 0.0871], ["Si", 0.4919, 0.0074, 0.0855], ["Si", 0.7436, 0.2546, 0.0854], ["Si", 0.5001, 0.4944, 0.0852], ["Si", 0.7449, 0.7563, 0.0871], ["Si", 0.115, 0.3689, 0.0412], ["Si", 0.3878, 0.1524, 0.0423], ["Si", 0.1388, 0.8896, 0.0466], ["Si", 0.3646, 0.6141, 0.0438], ["Si", 0.6171, 0.3694, 0.0372], ["Si", 0.8732, 0.1199, 0.0493], ["Si", 0.6094, 0.8724, 0.0437], ["Si", 0.8754, 0.6392, 0.0437], ["Si", 0.0051, 0.215, 0.0007], ["Si", 0.2373, 0.044, 0.0075], ["Si", 0.9471, 0.774, 0.9881], ["Si", 0.2456, 0.484, 0.9975], ["Si", 0.473, 0.2998, 0.9758], ["Si", 0.7553, 0.9886, 0.0079], ["Si", 0.5149, 0.7119, 0.0029], ["Si", 0.7391, 0.5258, 0.0042], ["O", 0.0495, 0.2169, 0.6278], ["Ta", 0.392, 0.7168, 0.7902], ["O", 0.8206, 0.7665, 0.4632], ["O", 0.9501, 0.3604, 0.6999], ["Ta", 0.9397, 0.9639, 0.7707], ["O", 0.7906, 0.0848, 0.5639], ["O", 0.678, 0.3901, 0.6865], ["O", 0.9317, 0.0217, 0.9146], ["O", 0.3396, 0.2098, 0.4362], ["O", 0.8498, 0.5909, 0.7258], ["O", 0.8505, 0.5257, 0.6291], ["Ta", 0.408, 0.1928, 0.5911], ["O", 0.1559, 0.5417, 0.9617], ["O", 0.3272, 0.3978, 0.8892], ["Ta", 0.9446, 0.6733, 0.5948], ["O", 0.2386, 0.67, 0.8081], ["Ta", 0.525, 0.9891, 0.7403], ["In", 0.7294, 0.6851, 0.5113], ["O", 0.8614, 0.5315, 0.8773], ["O", 0.9214, 0.7454, 0.8409], ["O", 0.3974, 0.7867, 0.5391], ["In", 0.5115, 0.6981, 0.894], ["In", 0.3509, 0.2397, 0.6956], ["Ta", 0.1521, 0.0607, 0.6142], ["O", 0.9406, 0.111, 0.7375], ["O", 0.5657, 0.7843, 0.5995], ["O", 0.0937, 0.8984, 0.7626], ["O", 0.6685, 0.9898, 0.6417], ["O", 0.3664, 0.0628, 0.7225], ["O", 0.1132, 0.1422, 0.4625], ["O", 0.199, 0.3421, 0.4891], ["O", 0.5215, 0.5247, 0.6157], ["O", 0.2848, 0.4171, 0.805], ["O", 0.7209, 0.8757, 0.5308], ["Ta", 0.305, 0.8424, 0.9249], ["In", 0.6597, 0.185, 0.6601], ["O", 0.4485, 0.0976, 0.8506], ["O", 0.2233, 0.7058, 0.4788], ["O", 0.4716, 0.4349, 0.4673], ["O", 0.8349, 0.5928, 0.5558], ["O", 0.4445, 0.9088, 0.901], ["In", 0.0963, 0.2185, 0.5273], ["O", 0.8489, 0.8855, 0.9881], ["O", 0.2316, 0.7518, 0.7001], ["O", 0.0973, 0.0187, 0.6715], ["O", 0.682, 0.0567, 0.8822], ["Ta", 0.7683, 0.6703, 0.8529], ["O", 0.33, 0.6926, 0.6178], ["O", 0.5691, 0.3459, 0.9363], ["O", 0.7103, 0.0777, 0.9685], ["In", 0.4504, 0.2537, 0.8874], ["O", 0.0899, 0.6525, 0.5566], ["O", 0.642, 0.5746, 0.8875], ["Ta", 0.8099, 0.1306, 0.9219], ["In", 0.5079, 0.5042, 0.6836], ["O", 0.6363, 0.6219, 0.4468], ["In", 0.224, 0.9339, 0.7183], ["O", 0.3747, 0.8685, 0.4474], ["O", 0.309, 0.4948, 0.6766], ["O", 0.4451, 0.5711, 0.8317], ["O", 0.2828, 0.9498, 0.9699], ["O", 0.6838, 0.2236, 0.469], ["O", 0.4175, 0.1844, 0.9488], ["Ta", 0.441, 0.6363, 0.572], ["O", 0.8219, 0.7675, 0.6306], ["O", 0.8507, 0.172, 0.6554], ["O", 0.4461, 0.7452, 0.9582], ["In", 0.692, 0.483, 0.5878], ["O", 0.6763, 0.8091, 0.8736], ["O", 0.506, 0.0344, 0.485], ["O", 0.5956, 0.863, 0.7078], ["In", 0.0288, 0.5743, 0.7941], ["Ta", 0.8287, 0.4738, 0.6856], ["In", 0.99, 0.8804, 0.8788], ["Ta", 0.446, 0.4322, 0.7896], ["O", 0.931, 0.9983, 0.8272], ["O", 0.4667, 0.2868, 0.5468], ["O", 0.592, 0.5887, 0.5406], ["O", 0.5991, 0.9832, 0.7944], ["O", 0.9611, 0.7367, 0.9377], ["O", 0.1735, 0.8788, 0.8916], ["O", 0.733, 0.3017, 0.5994], ["Ta", 0.0144, 0.1967, 0.6909], ["O", 0.8693, 0.3698, 0.4454], ["O", 0.3858, 0.8596, 0.756], ["O", 0.4873, 0.0512, 0.5826], ["O", 0.5349, 0.3316, 0.8263], ["O", 0.1051, 0.5315, 0.8687], ["O", 0.8927, 0.0435, 0.4799], ["Ta", 0.2722, 0.53, 0.8598], ["O", 0.3167, 0.6716, 0.8963], ["O", 0.1229, 0.1262, 0.988], ["O", 0.8198, 0.8579, 0.7521], ["O", 0.1964, 0.9129, 0.5908], ["In", 0.5367, 0.9189, 0.5412], ["O", 0.9166, 0.2346, 0.9589], ["Ta", 0.8821, 0.2087, 0.5938], ["O", 0.1669, 0.2393, 0.7106], ["In", 0.7447, 0.2385, 0.8107], ["O", 0.6409, 0.6516, 0.6807], ["O", 0.3269, 0.5372, 0.547], ["O", 0.6009, 0.1267, 0.7193], ["In", 0.705, 0.7111, 0.7409], ["O", 0.0644, 0.9283, 0.499], ["O", 0.082, 0.8185, 0.004], ["In", 0.1726, 0.535, 0.5085], ["Ta", 0.881, 0.9626, 0.5338], ["O", 0.7939, 0.2674, 0.8836], ["O", 0.9573, 0.317, 0.5548], ["O", 0.9459, 0.8313, 0.5666], ["In", 0.1886, 0.8143, 0.5344], ["O", 0.6293, 0.6217, 0.9873], ["O", 0.4714, 0.5953, 0.7529], ["O", 0.8286, 0.4878, 0.9635], ["O", 0.4529, 0.3623, 0.7328], ["In", 0.728, 0.424, 0.9118], ["Ta", 0.5575, 0.9696, 0.8547], ["In", 0.5054, 0.253, 0.484], ["O", 0.2417, 0.1668, 0.5663], ["O", 0.0609, 0.629, 0.6405], ["In", 0.9994, 0.5512, 0.9246], ["O", 0.3655, 0.4057, 0.9808], ["Ta", 0.6639, 0.822, 0.646], ["Ta", 0.2261, 0.6353, 0.659], ["O", 0.484, 0.2614, 0.6427], ["O", 0.2957, 0.1275, 0.6402], ["O", 0.4739, 0.805, 0.8326], ["O", 0.7031, 0.6352, 0.8005], ["O", 0.0193, 0.5385, 0.4728], ["O", 0.0119, 0.0737, 0.5674]]}, "structure_after_r2scan": {"lattice_angstrom": [[10.88, 0.0, 0.0], [0.0, 10.88, 0.0], [0.0, 0.0, 31.448]], "sites_fractional": [["Si", 0.0078, 0.0144, 0.4467], ["Si", 0.1957, 0.257, 0.442], ["Si", 0.9787, 0.4782, 0.4292], ["Si", 0.2783, 0.7694, 0.4352], ["Si", 0.4853, 0.9741, 0.4315], ["Si", 0.772, 0.2771, 0.4311], ["Si", 0.5247, 0.5127, 0.4275], ["Si", 0.7396, 0.7162, 0.4251], ["Si", 0.1181, 0.3717, 0.3861], ["Si", 0.3876, 0.1202, 0.3896], ["Si", 0.1237, 0.8793, 0.3973], ["Si", 0.378, 0.6269, 0.3904], ["Si", 0.6356, 0.3784, 0.385], ["Si", 0.8813, 0.1228, 0.3931], ["Si", 0.6304, 0.871, 0.3897], ["Si", 0.8808, 0.6171, 0.384], ["Si", 0.9947, 0.2432, 0.3449], ["Si", 0.2459, 0.0009, 0.3488], ["Si", 0.0065, 0.7563, 0.3474], ["Si", 0.2521, 0.5006, 0.347], ["Si", 0.5028, 0.2521, 0.3457], ["Si", 0.7539, 0.0032, 0.3476], ["Si", 0.5001, 0.7512, 0.3457], ["Si", 0.7529, 0.501, 0.3416], ["Si", 0.125, 0.125, 0.3027], ["Si", 0.375, 0.375, 0.3027], ["Si", 0.125, 0.625, 0.3027], ["Si", 0.375, 0.875, 0.3027], ["Si", 0.625, 0.125, 0.3027], ["Si", 0.875, 0.375, 0.3027], ["Si", 0.625, 0.625, 0.3027], ["Si", 0.875, 0.875, 0.3027], ["Si", 0.0, 0.0, 0.2595], ["Si", 0.25, 0.25, 0.2595], ["Si", 0.0, 0.5, 0.2595], ["Si", 0.25, 0.75, 0.2595], ["Si", 0.5, 0.0, 0.2595], ["Si", 0.75, 0.25, 0.2595], ["Si", 0.5, 0.5, 0.2595], ["Si", 0.75, 0.75, 0.2595], ["Si", 0.125, 0.375, 0.2162], ["Si", 0.375, 0.125, 0.2162], ["Si", 0.125, 0.875, 0.2162], ["Si", 0.375, 0.625, 0.2162], ["Si", 0.625, 0.375, 0.2162], ["Si", 0.875, 0.125, 0.2162], ["Si", 0.625, 0.875, 0.2162], ["Si", 0.875, 0.625, 0.2162], ["Si", 0.0, 0.25, 0.173], ["Si", 0.25, 0.0, 0.173], ["Si", 0.0, 0.75, 0.173], ["Si", 0.25, 0.5, 0.173], ["Si", 0.5, 0.25, 0.173], ["Si", 0.75, 0.0, 0.173], ["Si", 0.5, 0.75, 0.173], ["Si", 0.75, 0.5, 0.173], ["Si", 0.125, 0.125, 0.1297], ["Si", 0.375, 0.375, 0.1297], ["Si", 0.125, 0.625, 0.1297], ["Si", 0.375, 0.875, 0.1297], ["Si", 0.625, 0.125, 0.1297], ["Si", 0.875, 0.375, 0.1297], ["Si", 0.625, 0.625, 0.1297], ["Si", 0.875, 0.875, 0.1297], ["Si", 0.0017, 0.9951, 0.0889], ["Si", 0.2487, 0.2511, 0.0862], ["Si", 0.0015, 0.5007, 0.085], ["Si", 0.2536, 0.7476, 0.087], ["Si", 0.4922, 0.0073, 0.0855], ["Si", 0.7455, 0.2534, 0.0854], ["Si", 0.5027, 0.4926, 0.0852], ["Si", 0.7463, 0.7561, 0.0874], ["Si", 0.1169, 0.3663, 0.0408], ["Si", 0.3883, 0.1504, 0.0411], ["Si", 0.1394, 0.8854, 0.0461], ["Si", 0.3679, 0.6134, 0.0437], ["Si", 0.6231, 0.37, 0.0366], ["Si", 0.8751, 0.1193, 0.0487], ["Si", 0.6115, 0.8735, 0.0437], ["Si", 0.8808, 0.6404, 0.0453], ["Si", 0.0094, 0.211, 0.0002], ["Si", 0.2383, 0.0383, 0.0079], ["Si", 0.9501, 0.7695, 0.9885], ["Si", 0.2536, 0.4785, 0.9984], ["Si", 0.4755, 0.2864, 0.981], ["Si", 0.7602, 0.9847, 0.0078], ["Si", 0.5219, 0.7103, 0.0041], ["Si", 0.7454, 0.5264, 0.0066], ["O", 0.0644, 0.1989, 0.6256], ["Ta", 0.4094, 0.7063, 0.7895], ["O", 0.8101, 0.7539, 0.4687], ["O", 0.9532, 0.3431, 0.6942], ["Ta", 0.9691, 0.9584, 0.7724], ["O", 0.7997, 0.074, 0.562], ["O", 0.6883, 0.3769, 0.6862], ["O", 0.9448, 0.0137, 0.9162], ["O", 0.3353, 0.2009, 0.4339], ["O", 0.8798, 0.574, 0.7257], ["O", 0.8634, 0.5103, 0.6267], ["Ta", 0.4177, 0.1672, 0.5885], ["O", 0.1685, 0.5388, 0.9612], ["O", 0.3407, 0.395, 0.8884], ["Ta", 0.9499, 0.6575, 0.5917], ["O", 0.2532, 0.666, 0.8061], ["Ta", 0.5468, 0.9717, 0.739], ["In", 0.6978, 0.6733, 0.513], ["O", 0.8718, 0.5162, 0.8794], ["O", 0.9306, 0.733, 0.8433], ["O", 0.5072, 0.7346, 0.526], ["In", 0.5268, 0.6861, 0.8969], ["In", 0.3672, 0.2209, 0.6928], ["Ta", 0.1616, 0.041, 0.6123], ["O", 0.9632, 0.1051, 0.739], ["O", 0.5815, 0.743, 0.6056], ["O", 0.1255, 0.8997, 0.7643], ["O", 0.6703, 0.9724, 0.6392], ["O", 0.3876, 0.0512, 0.7226], ["O", 0.1048, 0.1403, 0.4606], ["O", 0.2038, 0.3316, 0.488], ["O", 0.5364, 0.5024, 0.6152], ["O", 0.2916, 0.4116, 0.8045], ["O", 0.726, 0.8651, 0.534], ["Ta", 0.3184, 0.8396, 0.9253], ["In", 0.6754, 0.1669, 0.6583], ["O", 0.4759, 0.0983, 0.8501], ["O", 0.2425, 0.7132, 0.4829], ["O", 0.4561, 0.4324, 0.4638], ["O", 0.8298, 0.5915, 0.5548], ["O", 0.4547, 0.9109, 0.9003], ["In", 0.1037, 0.209, 0.5264], ["O", 0.8514, 0.8804, 0.9875], ["O", 0.2522, 0.758, 0.689], ["O", 0.1063, 0.0032, 0.6699], ["O", 0.7046, 0.0327, 0.8808], ["Ta", 0.7792, 0.6532, 0.854], ["O", 0.3409, 0.6874, 0.6062], ["O", 0.5762, 0.3313, 0.9388], ["O", 0.718, 0.072, 0.967], ["In", 0.4614, 0.2478, 0.8908], ["O", 0.0924, 0.6271, 0.554], ["O", 0.6487, 0.5544, 0.886], ["Ta", 0.8208, 0.1218, 0.9216], ["In", 0.5221, 0.4971, 0.6837], ["O", 0.6322, 0.6155, 0.4462], ["In", 0.2436, 0.927, 0.7156], ["O", 0.3822, 0.8743, 0.4485], ["O", 0.3264, 0.5027, 0.6716], ["O", 0.4576, 0.5617, 0.8289], ["O", 0.2903, 0.945, 0.9701], ["O", 0.6928, 0.2426, 0.4729], ["O", 0.4181, 0.1771, 0.95], ["Ta", 0.4668, 0.6094, 0.5697], ["O", 0.8442, 0.7621, 0.6294], ["O", 0.8678, 0.1393, 0.6543], ["O", 0.4564, 0.7435, 0.9581], ["In", 0.7092, 0.4539, 0.5861], ["O", 0.6858, 0.7898, 0.8757], ["O", 0.5204, 0.0429, 0.4776], ["O", 0.6273, 0.8438, 0.7086], ["In", 0.0425, 0.5678, 0.7964], ["Ta", 0.8355, 0.4667, 0.684], ["In", 0.9997, 0.8674, 0.8821], ["Ta", 0.4521, 0.4213, 0.7872], ["O", 0.9569, 0.9867, 0.8289], ["O", 0.4769, 0.2617, 0.545], ["O", 0.6043, 0.5239, 0.5378], ["O", 0.6139, 0.9695, 0.7933], ["O", 0.9634, 0.7282, 0.938], ["O", 0.1849, 0.8677, 0.8918], ["O", 0.7451, 0.2772, 0.603], ["Ta", 0.0255, 0.1834, 0.6891], ["O", 0.8788, 0.3765, 0.4466], ["O", 0.4093, 0.8425, 0.7514], ["O", 0.4821, 0.0182, 0.5774], ["O", 0.5449, 0.3248, 0.8232], ["O", 0.1184, 0.5322, 0.8697], ["O", 0.8768, 0.0392, 0.4768], ["Ta", 0.2847, 0.5261, 0.8592], ["O", 0.3344, 0.6671, 0.8948], ["O", 0.1249, 0.1202, 0.9871], ["O", 0.8554, 0.8479, 0.7526], ["O", 0.2035, 0.8967, 0.585], ["In", 0.5455, 0.9205, 0.5282], ["O", 0.9244, 0.2332, 0.957], ["Ta", 0.8972, 0.1885, 0.5932], ["O", 0.1819, 0.2284, 0.7052], ["In", 0.748, 0.2437, 0.8112], ["O", 0.6777, 0.6274, 0.6821], ["O", 0.3422, 0.5199, 0.5455], ["O", 0.6213, 0.1097, 0.7177], ["In", 0.7431, 0.7006, 0.7413], ["O", 0.0472, 0.9247, 0.4923], ["O", 0.086, 0.8157, 0.0023], ["In", 0.1962, 0.5273, 0.5049], ["Ta", 0.88, 0.9511, 0.5289], ["O", 0.7881, 0.2558, 0.8829], ["O", 0.964, 0.3049, 0.5558], ["O", 0.9588, 0.816, 0.5605], ["In", 0.144, 0.804, 0.531], ["O", 0.6366, 0.6217, 0.9874], ["O", 0.4833, 0.5811, 0.7507], ["O", 0.8354, 0.4853, 0.9659], ["O", 0.4575, 0.351, 0.7299], ["In", 0.735, 0.4114, 0.9163], ["Ta", 0.5707, 0.9605, 0.8547], ["In", 0.5096, 0.2572, 0.4808], ["O", 0.2482, 0.1553, 0.5662], ["O", 0.0723, 0.6193, 0.6371], ["In", 0.0089, 0.5424, 0.9265], ["O", 0.3712, 0.3991, 0.9812], ["Ta", 0.6832, 0.8049, 0.6459], ["Ta", 0.2412, 0.6357, 0.6502], ["O", 0.4954, 0.2336, 0.6401], ["O", 0.3093, 0.0963, 0.6383], ["O", 0.4864, 0.798, 0.832], ["O", 0.719, 0.6243, 0.8002], ["O", 0.0466, 0.5457, 0.4677], ["O", 0.0208, 0.0578, 0.5647]]}, "definitions": "The barrier for holes is the channel's valence edge less the insulator's, and that for electrons is the insulator's conduction edge less the channel's. By our own rule, the glass's valence edge passes over one filled level for every 20 anions, which in oxides usually puts it 0.2 to 0.7 eV under the highest, and with nitrogen can put it further. Its conduction edge passes over up to as many empty levels that are spread over fewer than ten atoms.", "run_times": ["r²SCAN and HSE06 on the channel's crystal in our DFT code (8 atoms): 26 s on 16 vCPUs (Intel Xeon).", "melt, quench and vibrations of the glass with PET-MAD, 6 runs (108 atoms): 1,815 to 2,124 s each on 4 vCPUs (AMD EPYC).", "r²SCAN relaxation of the glass in our DFT code, 6 runs (108 atoms): 241 to 476 s each on 16 vCPUs (AMD EPYC).", "levels of the glass in our DFT code, once with HSE06 and twice with dielectric-dependent PBE0, 6 runs (108 atoms): 308 to 527 s each on 16 vCPUs (AMD EPYC, Intel Xeon).", "melt and quench of the insulator on the channel with PET-MAD, 10 runs (218 atoms): 458 to 1,276 s each on 16 vCPUs (AMD EPYC, Intel Xeon).", "r²SCAN relaxation of the stack in our DFT code, 10 runs (218 atoms): 118 to 453 s each on 16 vCPUs (AMD EPYC, Intel Xeon)."]}